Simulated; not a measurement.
{"formula": "C6H22Cl7N4Rh", "space_group": "C2/c", "property": "band gap", "method": {"name": "HSE06, without phonons or spin–orbit coupling, but for the values that name the coupling", "program": "dft", "known_error": ""}, "notes": ["If this gap lies between the filled and the empty d levels of Rh, excitations within that shell can absorb light far below it.", "Coordinates of k are in the reciprocal axes of the conventional cell."], "values": {"band_gap_eV": 3.61, "gap_type": "direct", "valence_top_at": "zone-boundary point k = (1, 0, 0)", "conduction_bottom_at": "zone-boundary point k = (1, 0, 0)", "least_direct_gap_eV": 3.61, "band_gap_with_spin_orbit_eV": 3.53}, "structure": {"cell": {"a": 16.648, "b": 8.762, "c": 12.192, "beta": 108.88}, "sites": [["N", "8f", 0.0831, 0.1449, 0.5012], ["N", "8f", 0.138, 0.4972, 0.6853], ["H", "8f", 0.0296, 0.1464, 0.9553], ["H", "8f", 0.0328, 0.4052, 0.5592], ["H", "8f", 0.0519, 0.0207, 0.6288], ["H", "8f", 0.0528, 0.2021, 0.4236], ["H", "8f", 0.0625, 0.3117, 0.6952], ["H", "8f", 0.1026, 0.4316, 0.2197], ["H", "8f", 0.1215, 0.0648, 0.4788], ["H", "8f", 0.1556, 0.4422, 0.1243], ["H", "8f", 0.1802, 0.1831, 0.6583], ["H", "8f", 0.1777, 0.3119, 0.5436], ["H", "8f", 0.1922, 0.4634, 0.7509], ["Rh", "4c", 0.25, 0.25, 0], ["C", "8f", 0.0192, 0.0644, 0.5419], ["C", "8f", 0.0865, 0.3633, 0.6306], ["C", "8f", 0.1394, 0.2517, 0.5874], ["Cl", "4e", 0, 0.2902, 0.25], ["Cl", "8f", 0.1289, 0.4054, 0.9305], ["Cl", "8f", 0.1789, 0.0561, 0.871], ["Cl", "8f", 0.1954, 0.1523, 0.141]], "relaxed_in": "r²SCAN+rVV10", "starting_structure": "a measured one from the Crystallography Open Database"}, "ground_state": {"method": "r²SCAN+rVV10", "program": "dft", "energy_above_hull_meV_per_atom": 85, "band_gap_eV": 2.23, "magnetic_order": "none"}, "notes_on_the_results": {"notes": ["The gap with spin–orbit coupling is HSE06's, less the 0.08 eV that the coupling takes from the gap in r²SCAN on this structure."]}, "run_times": {"this_property": ["HSE06 single point with band energies (80 atoms, 15 k-points, bands at 6 k-points): 89 s on 32 vCPUs (Intel Xeon).", "r²SCAN single point, 2 runs (80 atoms): 13 s (15 k-points) and 14 s (60 k-points) on 16 vCPUs.", "r²SCAN single point with band energies, 2 runs (80 atoms, 15 k-points): 59 s (bands at 51 k-points) and 98 s (bands at 34 k-points) on 16 vCPUs (Intel Xeon).", "r²SCAN+SOC single point with band energies (80 atoms, 15 k-points, with a search for the band edges over many further k-points): 67 s on 16 vCPUs (Intel Xeon).", "Together these used 1.9 vCPU-hours.", "Of these, the runs added for a study of the band edges with spin–orbit coupling (methods run: r²SCAN, r²SCAN+SOC) used 67 vCPU-minutes.", "A calculation may also rest on runs that weren't added for it."]}}